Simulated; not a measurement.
{"title": "The residual resistivity of Rh (fcc) with Ga on sites of Rh, 2.9 for each 100 of all its sites", "composition, at.%": {"Rh": 97.1, "Ga": 2.9}, "the perfect crystal": "Rh (fcc), Fm-3m (225)", "series": ["The residual resistivity of Rh (fcc) with Ga on sites of Rh", "The residual resistivity of Rh (fcc) with defects, about 3 for each 100 of all the crystal's sites", "The residual resistivity of metals with Ga on sites of the host, about 3 for each 100 of all the crystal's sites"], "method": "The Kubo–Greenwood formula, summed by our own script on the levels and velocities of plane-wave PAW DFT in VASP 6.6.1, in r²SCAN, PBEsol and LDA, all on structures that PBEsol relaxed at 400 eV on 2×2×2 k-points. Each method has one self-consistent run on each cell, on 8 other inequivalent k-points, at 400 eV, with a Gaussian smearing of 0.1 eV and the PBE PAW datasets Ga and Rh. The runs have no spin, and no moments were tried. A periodic cell conducts perfectly by itself, so each one's conductivity, as a mean over directions, was summed with an added scattering rate η of 0.1 to 0.5 eV (a Lorentzian's half width), and fitted to 1/(ρ + aη) + cη. The result is the cells' mean ρ, and the extrapolation is our own. The atoms are at rest, so it leaves out phonons, as well as grain boundaries, surfaces, spin–orbit coupling and localisation beyond the cell.", "structures found by": "Three supercells of different shapes each had 208 Rh sites. In each, 6 random Rh atoms were replaced by Ga. Each cell was shaken and relaxed on the learned potential PET-MAD, and PBEsol then relaxed its atoms and its cell. The disorder is frozen in, and wasn't annealed. We didn't calculate whether the crystal would hold so much, or would hold it in this form, so a real film may instead have other defects, clusters or a second phase.", "our tests": "We compared about 680 of our results with about 3 defects for each 100 sites, in PBEsol, with the dilute limit by another method and program, which they needn't match exactly. In hosts with ample carriers, about 530 defects with no spin gave a median of 0.99 times that limit, with four fifths between 0.78 and 1.22 times, and all between 0.3 and 2.5. Another 70 weak scatterers, whose limit is under 5 µΩ·cm, gave 0.8 to 2.3 times, and 34 that were run with spin 0.2 to 1.9. In semimetals and other hosts with few carriers, 46 gave 0.1 to 3.3 times. That leaves out the cases that we call unresolved and ten whose guests lay in another place, and no larger amount was compared. The functionals share these errors, so their spread is no bound on them.", "lab check": "This method narrowly passed its lab check on crystals. r²SCAN (or PBEsol, for three with moments) was off by a factor of 1.32 on average, where our limit for passing is 1.35, against the measured residual resistivities of 21 crystals with 2 to 26% of vacancies or solutes. It gave 0.6 to 1.3 times the measured value, but 3.5 times for one nitride whose perfect crystal is unstable. It put in the right order all ten pairs that differ only in amount, and whose measured values differ by over 20%. None had interstitials or exchanged atoms, and none was of NiAl, TiN, Ru, Mo, Rh or Ir.", "results": {"r²SCAN": {"the residual resistivity, in µΩ·cm": 9.4, "the same from each cell alone, µΩ·cm": [8.8, 9.2, 10.1], "the same from η of 0.2 to 0.6 eV, µΩ·cm": 10, "the same for the perfect crystal, which should give zero, µΩ·cm": 0.3, "states at the Fermi level, per eV and atom": 1.2, "the perfect crystal's states there": 1.1}, "PBEsol": {"the residual resistivity, in µΩ·cm": 9.7, "the same from each cell alone, µΩ·cm": [9.1, 9.7, 10.3], "the same from η of 0.2 to 0.6 eV, µΩ·cm": 10.4, "the same for the perfect crystal, which should give zero, µΩ·cm": 0.3, "states at the Fermi level, per eV and atom": 1.2, "the perfect crystal's states there": 1.2}, "LDA": {"the residual resistivity, in µΩ·cm": 9.7, "the same from each cell alone, µΩ·cm": [9.1, 9.7, 10.2], "the same from η of 0.2 to 0.6 eV, µΩ·cm": 10.3, "the same for the perfect crystal, which should give zero, µΩ·cm": 0.3, "states at the Fermi level, per eV and atom": 1.2, "the perfect crystal's states there": 1.2}}, "the methods' range, as % of their mean": 3, "the resistivity over the number of defects for each 100 of all the sites, µΩ·cm": {"r²SCAN": 3.3, "PBEsol": 3.4, "LDA": 3.4}, "each element's rough share of the states at the Fermi level within the atoms' spheres, in r²SCAN, %": {"Rh": 100, "Ga": 0}, "the relaxed cells, in PBEsol": {"density, g/cm³": 12.6, "the perfect crystal's density, g/cm³": 12.7, "swelling over the perfect crystal with as many sites, % by volume (unsure by 0.5 points or more)": 0.1, "the largest principal strain of any cell against the perfect crystal, at equal volumes, % (unsure by up to 2 points)": 0.1, "rms move of the atoms from their sites, Å": 0.01, "shortest and typical distance from an atom of the first element to the nearest of the second, Å": {"Ga–Ga": [2.81, 4.16], "Ga–Rh": [2.61, 2.65], "Rh–Rh": [2.63, 2.66]}}, "the first cell": {"vectors, Å": [[3.776, -9.442, 9.443], [3.773, -7.559, -11.335], [13.204, 5.664, 0.003]], "atoms, Å": [["Ga", 15.09, -0.01, -3.78], ["Ga", 11.32, -7.57, 7.56], ["Ga", 3.78, -1.93, -1.95], ["Ga", 11.31, 1.89, 1.88], ["Ga", 3.78, 0.11, 0.0], ["Ga", 3.77, -1.94, 1.95], ["Rh", 17.0, -3.78, -9.45], ["Rh", 16.99, -5.68, -7.55], ["Rh", 16.98, -7.56, -5.67], ["Rh", 15.09, -11.33, -3.78], ["Rh", 16.98, -9.45, -3.78], ["Rh", 18.87, -7.57, -3.77], ["Rh", 15.1, -13.2, -1.89], ["Rh", 16.98, -11.34, -1.89], ["Rh", 18.87, -9.45, -1.89], ["Rh", 11.32, -5.67, -9.45], ["Rh", 13.2, -3.78, -9.45], ["Rh", 15.1, -1.9, -9.44], ["Rh", 9.44, -9.45, -7.54], ["Rh", 11.32, -7.56, -7.55], ["Rh", 13.2, -5.67, -7.56], ["Rh", 15.1, -3.79, -7.57], ["Rh", 9.43, -11.33, -5.67], ["Rh", 11.33, -9.44, -5.66], ["Rh", 13.2, -7.56, -5.67], ["Rh", 15.09, -5.67, -5.67], ["Rh", 16.97, -3.79, -5.66], ["Rh", 9.43, -13.22, -3.78], ["Rh", 11.32, -11.33, -3.78], ["Rh", 13.2, -9.45, -3.78], ["Rh", 15.09, -7.56, -3.78], ["Rh", 16.98, -5.68, -3.78], ["Rh", 9.42, -15.09, -1.89], ["Rh", 11.32, -13.22, -1.89], ["Rh", 13.2, -11.33, -1.89], ["Rh", 15.09, -9.45, -1.89], ["Rh", 16.98, -7.56, -1.89], ["Rh", 15.09, -11.32, 0.01], ["Rh", 16.98, -9.45, 0.0], ["Rh", 18.87, -7.57, 0.01], ["Rh", 5.68, -7.56, -9.45], ["Rh", 7.53, -5.66, -9.42], ["Rh", 9.44, -3.78, -9.44], ["Rh", 5.65, -9.45, -7.54], ["Rh", 7.55, -7.55, -7.55], ["Rh", 9.44, -5.67, -7.55], ["Rh", 11.32, -3.78, -7.55], ["Rh", 13.21, -1.9, -7.55], ["Rh", 15.09, -0.01, -7.55], ["Rh", 5.66, -11.34, -5.66], ["Rh", 7.55, -9.44, -5.67], ["Rh", 9.43, -7.56, -5.66], ["Rh", 11.31, -5.67, -5.66], ["Rh", 13.21, -3.78, -5.67], ["Rh", 15.1, -1.89, -5.67], ["Rh", 7.54, -11.33, -3.79], ["Rh", 9.44, -9.45, -3.78], ["Rh", 11.32, -7.56, -3.77], ["Rh", 13.21, -5.67, -3.78], ["Rh", 15.1, -3.78, -3.78], ["Rh", 7.54, -13.21, -1.89], ["Rh", 9.43, -11.34, -1.89], ["Rh", 11.32, -9.44, -1.88], ["Rh", 13.21, -7.56, -1.89], ["Rh", 15.09, -5.67, -1.89], ["Rh", 16.98, -3.78, -1.89], ["Rh", 7.55, -15.11, 0.0], ["Rh", 9.43, -13.22, 0.0], ["Rh", 11.32, -11.33, 0.0], ["Rh", 13.21, -9.45, 0.0], ["Rh", 15.09, -7.56, 0.0], ["Rh", 16.98, -5.67, 0.0], ["Rh", 13.2, -11.33, 1.89], ["Rh", 15.09, -9.45, 1.88], ["Rh", 16.97, -7.56, 1.89], ["Rh", 3.77, -7.56, -7.55], ["Rh", 5.67, -5.67, -7.57], ["Rh", 7.55, -3.77, -7.54], ["Rh", 5.66, -7.56, -5.67], ["Rh", 7.54, -5.66, -5.66], ["Rh", 9.44, -3.78, -5.66], ["Rh", 11.32, -1.89, -5.66], ["Rh", 13.2, 0.0, -5.67], ["Rh", 5.66, -9.45, -3.78], ["Rh", 7.55, -7.56, -3.78], ["Rh", 9.45, -5.66, -3.78], ["Rh", 11.31, -3.78, -3.77], ["Rh", 13.21, -1.9, -3.78], ["Rh", 5.66, -11.34, -1.89], ["Rh", 7.55, -9.45, -1.89], ["Rh", 9.43, -7.55, -1.89], ["Rh", 11.32, -5.67, -1.89], ["Rh", 13.2, -3.78, -1.89], ["Rh", 15.09, -1.9, -1.88], ["Rh", 7.55, -11.33, 0.0], ["Rh", 9.44, -9.45, 0.0], ["Rh", 11.32, -7.55, 0.0], ["Rh", 13.21, -5.67, 0.0], ["Rh", 15.09, -3.79, 0.0], ["Rh", 7.55, -13.22, 1.89], ["Rh", 9.43, -11.33, 1.89], ["Rh", 11.32, -9.44, 1.89], ["Rh", 13.21, -7.55, 1.89], ["Rh", 15.1, -5.67, 1.89], ["Rh", 16.97, -3.77, 1.89], ["Rh", 13.21, -9.44, 3.78], ["Rh", 15.09, -7.56, 3.77], ["Rh", 16.97, -5.67, 3.77], ["Rh", 3.78, -5.68, -5.68], ["Rh", 5.66, -3.78, -5.67], ["Rh", 7.55, -1.9, -5.69], ["Rh", 3.78, -7.56, -3.77], ["Rh", 5.66, -5.67, -3.78], ["Rh", 7.54, -3.78, -3.78], ["Rh", 9.42, -1.89, -3.77], ["Rh", 11.32, -0.01, -3.77], ["Rh", 13.2, 1.89, -3.78], ["Rh", 5.67, -7.56, -1.89], ["Rh", 7.55, -5.68, -1.89], ["Rh", 9.43, -3.78, -1.89], ["Rh", 11.32, -1.9, -1.89], ["Rh", 13.2, -0.01, -1.88], ["Rh", 5.66, -9.45, 0.0], ["Rh", 7.55, -7.56, 0.0], ["Rh", 9.43, -5.66, 0.0], ["Rh", 11.32, -3.78, 0.0], ["Rh", 13.2, -1.9, 0.0], ["Rh", 15.08, -0.01, 0.0], ["Rh", 5.66, -11.33, 1.88], ["Rh", 7.55, -9.44, 1.89], ["Rh", 9.43, -7.55, 1.89], ["Rh", 11.32, -5.67, 1.89], ["Rh", 13.21, -3.78, 1.89], ["Rh", 15.09, -1.9, 1.89], ["Rh", 7.55, -11.33, 3.78], ["Rh", 9.44, -9.44, 3.77], ["Rh", 11.32, -7.55, 3.78], ["Rh", 13.21, -5.67, 3.78], ["Rh", 15.1, -3.78, 3.79], ["Rh", 13.21, -7.55, 5.67], ["Rh", 15.1, -5.66, 5.68], ["Rh", 16.98, -3.78, 5.66], ["Rh", 5.66, -13.22, 3.77], ["Rh", 3.77, -3.8, -3.79], ["Rh", 5.67, -1.89, -3.79], ["Rh", 7.54, 0.0, -3.79], ["Rh", 3.77, -5.68, -1.89], ["Rh", 5.66, -3.79, -1.89], ["Rh", 7.53, -1.88, -1.89], ["Rh", 9.43, -0.01, -1.89], ["Rh", 11.31, 1.89, -1.88], ["Rh", 13.22, 3.77, -1.88], ["Rh", 3.78, -7.56, 0.0], ["Rh", 5.67, -5.67, 0.01], ["Rh", 7.54, -3.78, 0.0], ["Rh", 9.42, -1.89, 0.0], ["Rh", 11.31, 0.0, 0.01], ["Rh", 13.21, 1.89, 0.0], ["Rh", 5.67, -7.56, 1.89], ["Rh", 7.55, -5.68, 1.88], ["Rh", 9.43, -3.78, 1.89], ["Rh", 11.32, -1.89, 1.89], ["Rh", 13.2, -0.01, 1.89], ["Rh", 5.66, -9.45, 3.77], ["Rh", 7.54, -7.55, 3.77], ["Rh", 9.44, -5.66, 3.77], ["Rh", 11.32, -3.77, 3.77], ["Rh", 13.21, -1.89, 3.78], ["Rh", 15.09, -0.01, 3.79], ["Rh", 5.66, -11.35, 5.65], ["Rh", 7.55, -9.44, 5.65], ["Rh", 9.43, -7.55, 5.66], ["Rh", 11.32, -5.67, 5.67], ["Rh", 13.21, -3.79, 5.67], ["Rh", 15.09, -1.89, 5.67], ["Rh", 13.21, -5.66, 7.56], ["Rh", 15.11, -3.76, 7.55], ["Rh", 1.88, -3.79, -1.89], ["Rh", 5.65, -0.01, -1.89], ["Rh", 3.77, -3.82, 0.0], ["Rh", 5.6, -1.87, 0.0], ["Rh", 7.52, -0.01, 0.01], ["Rh", 9.42, 1.89, 0.0], ["Rh", 11.33, 3.78, 0.0], ["Rh", 3.77, -5.67, 1.89], ["Rh", 5.66, -3.78, 1.89], ["Rh", 7.52, -1.9, 1.89], ["Rh", 9.43, -0.01, 1.89], ["Rh", 3.78, -7.55, 3.77], ["Rh", 5.66, -5.66, 3.78], ["Rh", 7.55, -3.78, 3.78], ["Rh", 9.42, -1.89, 3.77], ["Rh", 11.31, -0.01, 3.78], ["Rh", 5.67, -7.56, 5.67], ["Rh", 7.55, -5.66, 5.65], ["Rh", 9.43, -3.78, 5.66], ["Rh", 11.32, -1.9, 5.67], ["Rh", 5.67, -9.44, 7.55], ["Rh", 7.56, -7.54, 7.54], ["Rh", 9.43, -5.66, 7.55], ["Rh", 1.95, -1.86, 0.0], ["Rh", 5.67, 1.91, 0.01], ["Rh", 1.88, -3.79, 1.88], ["Rh", 5.66, 0.0, 1.89], ["Rh", 3.77, -3.8, 3.79], ["Rh", 3.78, -5.68, 5.68], ["Rh", 3.78, -7.55, 7.55], ["Rh", 0.02, 0.0, 0.0]]}, "run_times": ["relaxations with the learned potential PET-MAD, and not DFT, 4 runs (208 atoms): 16 to 39 s each on 4 vCPUs (AMD EPYC, Intel Xeon).", "PBEsol relaxation, in VASP, 4 runs (208 atoms): 1,520 to 4,397 s each on 32 vCPUs (AMD EPYC, Intel Xeon).", "r²SCAN single point with optical matrix elements, in VASP, 6 runs (208 atoms): 2,583 to 5,878 s each on 32 vCPUs (AMD EPYC, Intel Xeon).", "PBEsol single point with optical matrix elements, in VASP, 6 runs (208 atoms): 1,540 to 5,586 s each on 32 vCPUs (AMD EPYC, Intel Xeon).", "LDA single point with optical matrix elements, in VASP, 6 runs (208 atoms): 1,987 to 7,330 s each on 32 vCPUs (AMD EPYC, Intel Xeon)."]}